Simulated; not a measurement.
{"formula": "AgTeSe", "space_group": "R3m", "property": "plasma frequency and Fermi velocity", "method": {"name": "r²SCAN+rVV10", "program": "The DFT code and BoltzTraP2 26.3.1", "known_error": "In our tests on 28 metals, its plasma frequencies missed the measured ones by 13% in the median and were mostly too high, most of all in the magnets Fe and FeSn, at 1.7 and 2.6 times the measured."}, "notes": ["BoltzTraP2 interpolated the bands from 264 irreducible k-points. The sums over the Fermi surface are at 300 K, without spin–orbit coupling. The plasma frequency is Drude's, unscreened. All electrons are taken to have one mean free path λ, which isn't calculated. Correlations that make electrons heavier are left out."], "structure": {"cell": {"a": 4.213, "c": 15.979}, "sites": [["Ag", "3a", 0, 0, 0], ["Te", "3a", 0, 0, 0.4301], ["Se", "3a", 0, 0, 0.5871]], "relaxed_in": "r²SCAN+rVV10", "starting_structure": "a calculated one from the Alexandria database"}, "values": {"plasma_frequency_eV": 4.58, "rms_fermi_velocity_1e5_m_per_s": 6.92, "resistivity_times_mean_free_path_1e-16_ohm_m2": 16.8, "lowest_plasma_frequency_eV": 4.57, "highest_plasma_frequency_eV": 4.61, "resistivity_times_mean_free_path_along_best_axis_1e-16_ohm_m2": 15.7, "resistivity_times_mean_free_path_along_worst_axis_1e-16_ohm_m2": 17.5}, "ground_state": {"method": "r²SCAN+rVV10", "program": "dft", "energy_above_hull_meV_per_atom": 47, "magnetic_order": "none"}, "notes_on_the_results": {"notes": ["The plasma frequency is 4.57 eV in the ab plane and 4.61 along c, with a root mean square of 4.58. On their own k-mesh, these sums have 0.46 states per eV and atom at the Fermi level.", "The resistivity times λ is 17.5 × 10⁻¹⁶ Ω m² in the ab plane and 15.7 along c, with a harmonic mean of 16.8."]}, "run_times": {"this_property": ["r²SCAN+rVV10 single point with band energies, 3 runs (3 atoms, 675 k-points): from 14 s (bands at 133 k-points) to 21 s (bands at 320 k-points) on 4 vCPUs (AMD EPYC), summing to 56 s.", "BoltzTraP2, band interpolation and Boltzmann transport, 2 runs (3 atoms, 3 bands): 5 s (133 irreducible k-points) and 5 s (264 irreducible k-points) on 4 vCPUs (AMD EPYC).", "Together these used 4.4 vCPU-minutes."]}}